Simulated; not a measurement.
{"formula": "AgCdF4", "space_group": "I4/mcm", "property": "a calculation that gave no result", "of": {"calculation": "magnetocrystalline anisotropy", "settings": {"functional": "r2SCAN", "self-consistent": false}}, "method": {"name": "magnetocrystalline anisotropy, for the crystal as relaxed in r²SCAN", "program": "dft"}, "notes": ["The remaining notes are on the crystal's structure and ground state.", "r²SCAN can choose the wrong magnetic order, or give one to a crystal that really has none."], "caution": "The crystal's structure or ground state is in some doubt; see the notes after the results.", "structure": {"cell": {"a": 5.433, "c": 10.856}, "sites": [["Ag", "4d", 0, 0.5, 0], ["Cd", "4a", 0, 0, 0.25], ["F", "16l", 0.1983, 0.6983, 0.1335]], "relaxed_in": "r²SCAN", "starting_structure": "a calculated one, made by putting other elements into a structure from the Materials Project or the Crystallography Open Database and relaxing it with the learned potential PET-OMat"}, "ground_state": {"method": "r²SCAN", "program": "dft", "energy_above_hull_meV_per_atom": 0, "magnetic_order": "antiferromagnetic"}, "notes_on_the_results": {"notes": ["The anisotropy is not settled, since the spins' response to spin–orbit coupling could not be solved in second variation. Self-consistent runs, which don't need that response, weren't made.", "The remaining notes are on the crystal's structure and ground state.", "Without a U, the gap in r²SCAN of a compound with moments on an open d shell can be several times too narrow."]}, "run_times": {"this_calculation": ["r²SCAN single point with force-theorem magnetic anisotropy, stopped by an error (24 atoms, 75 k-points, spin-polarised): 35 s on 16 vCPUs (Intel Xeon).", "r²SCAN single point (24 atoms, 75 k-points, spin-polarised): 51 s on 4 vCPUs (Intel Xeon).", "pymatgen, Ewald sums of magnetic dipoles: 1 s on 4 vCPUs (AMD EPYC).", "Together these used 13 vCPU-minutes."]}}